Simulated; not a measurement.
{"formula": "ZrTiN2", "space_group": "P4/mmm", "property": "lattice thermal conductivity", "of": {"temperature_K": 300}, "method": {"name": "the phonons' Boltzmann equation with three-phonon, four-phonon and isotope scattering but none by electrons, and wave-like tunnelling between branches, on forces from r²SCAN", "program": "The DFT code, phono3py 4.13 and FourPhonon 1.3, with our own scripts for the force constants", "known_error": "In our test on six metals, against the lattice's part in published calculations that have the electrons' scattering, three came within 15% and three were about 2 to 4 times too high, and four carbides and nitrides that we checked for their high values were 4 to 9 times too high."}, "notes": ["The conductivity is the ordered model's. Scattering by disorder is left out, so the disordered alloy's may be several times lower, above all where it mixes unlike masses.", "The conductivity is a mean over directions, for the perfect lattice as it is at 0 K, whether or not that survives to this temperature.", "The force constants were fitted to the forces in 96 randomly displaced supercells, without the long-range forces of Born charges, which need a gap.", "In r²SCAN the crystal has no gap, or one of under 0.1 eV. Heat that electrons carry, which is most of a good metal's, is left out, and so is their scattering of phonons. In our test, InAs, InSb and black phosphorus, whose calculated gaps are under 0.1 eV, came within 13% of their measured conductivities. Cu, TiC and θ-TaN came within 15% of the lattice's part in published calculations that have that scattering, but W was 4 times as high. Al was about 2 to 3.5 times as high as published even without it. TiN, HfN, TaC and NbC, which were checked for their high values, were 4 to 9 times as high as published lattice parts.", "The strongest bonds set the cubic forces' share, which says little of a loosely held atom.", "The carriers' medians are weighted by the heat that each mode carries, and that of the free path needn't be the product of the other two. These medians follow whichever modes still carry the heat, so more scattering can raise them.", "Branches are counted from the lowest at each wavevector.", "The phonons' mesh has 3,757 wavevectors, and a listed mode's share of the heat is that of all its equivalent wavevectors together. The modes nearest Γ also stand for the longer waves that the mesh misses, so their shares, and those of the lowest frequencies, depend on the mesh.", "Tunnelling between branches is in the conductivity, and is left out of the shares of the heat and of the medians. Tunnelling isn't calculated again for any figure in grains, with one isotope or without four-phonon scattering.", "The grains' walls are taken to scatter every phonon.", "The heat capacity and the diffusivity too are the vibrations' alone.", "The supercells' electrons are smeared by 0.2 eV, which weakens any anomaly that comes from the Fermi surface.", "Wavevectors q are in the reciprocal axes of the conventional cell."], "caution": "Some of these results are doubtful; see the notes after them.", "values": {"conductivity_W_per_m_K": 22, "conductivity_by_axis_W_per_m_K": {"a": 22, "b": 22, "c": 20}, "isotopically_pure_conductivity_W_per_m_K": 23, "conductivity_in_100_nm_grains_W_per_m_K": 12, "lattice_thermal_diffusivity_mm2_per_s": 7.3, "isochoric_heat_capacity_MJ_per_m3_K": 2.97, "heat_carriers": {"median_free_path_nm": 73, "median_speed_km_per_s": 4.4, "median_lifetime_ps": 16, "percent_of_heat_capacity_that_carries_half_the_heat": 0.97}, "frequency_below_which_heat_is_carried_cm-1": {"50%": 118, "90%": 213}, "percent_of_heat_by_frequency_cm-1": {"0 to 50": 15, "50 to 100": 24, "100 to 150": 33, "150 to 200": 15, "200 to 250": 6, "250 to 300": 1, "300 to 350": 0, "350 to 400": 0, "400 to 450": 0, "over 450": 5}, "percent_of_heat_by_branch": {"1": 30, "2": 30, "3": 27, "4": 4, "5": 1, "6": 2, "7 to 12": 5}, "modes_that_carry_the_most_heat": [{"branch": 3, "at": "q = (1/17, 0, 1/13)", "equivalent_wavevectors": 8, "frequency_cm-1": 69, "speed_km_per_s": 8.1, "lifetime_ps": 53, "percent_of_heat": 5.1}, {"branch": 3, "at": "q = (1/17, 0, 0)", "equivalent_wavevectors": 4, "frequency_cm-1": 53, "speed_km_per_s": 8.4, "lifetime_ps": 53, "percent_of_heat": 3.3}, {"branch": 3, "at": "q = (2/17, 0, 1/13)", "equivalent_wavevectors": 8, "frequency_cm-1": 113, "speed_km_per_s": 7.9, "lifetime_ps": 43, "percent_of_heat": 3.0}, {"branch": 1, "at": "q = (1/17, 0, 0)", "equivalent_wavevectors": 4, "frequency_cm-1": 29, "speed_km_per_s": 4.7, "lifetime_ps": 150, "percent_of_heat": 2.9}, {"branch": 2, "at": "q = (1/17, 1/17, 0)", "equivalent_wavevectors": 4, "frequency_cm-1": 42, "speed_km_per_s": 4.7, "lifetime_ps": 170, "percent_of_heat": 2.8}, {"branch": 1, "at": "q = (1/17, 1/17, 1/13)", "equivalent_wavevectors": 8, "frequency_cm-1": 50, "speed_km_per_s": 4.7, "lifetime_ps": 93, "percent_of_heat": 2.8}, {"branch": 3, "at": "q = (2/17, 1/17, 1/13)", "equivalent_wavevectors": 16, "frequency_cm-1": 125, "speed_km_per_s": 7.2, "lifetime_ps": 17, "percent_of_heat": 1.9}, {"branch": 2, "at": "q = (0, 0, 1/13)", "equivalent_wavevectors": 2, "frequency_cm-1": 27, "speed_km_per_s": 4.6, "lifetime_ps": 180, "percent_of_heat": 1.5}], "heat_capacity_weighted_anharmonic_linewidth_percent_of_frequency": 1.8, "cubic_forces_at_classical_thermal_displacements_percent_of_harmonic": 12, "four_phonon_percent_of_heat_carrying_phonons_scattering": 9, "tunnelling_percent_of_conductivity": 1}, "structure": {"cell": {"a": 3.141, "c": 4.427}, "sites": [["Zr", "1a", 0, 0, 0], ["Ti", "1d", 0.5, 0.5, 0.5], ["N", "1b", 0, 0, 0.5], ["N", "1c", 0.5, 0.5, 0]], "relaxed_in": "r²SCAN", "starting_structure": "an ordered model of a disordered alloy, made by putting other elements into a structure from the Materials Project or the Crystallography Open Database and relaxing it with the learned potential PET-OMat"}, "ground_state": {"method": "r²SCAN", "program": "dft", "energy_above_hull_meV_per_atom": 87, "magnetic_order": "none"}, "notes_on_the_results": {"notes": ["Its phonons live so long that scattering by electrons, which is left out, may well dominate. So the conductivity may be several times too high, and fall too fast with temperature.", "The conductivity would be 12% higher without four-phonon scattering, and unchanged in the relaxation-time approximation.", "Our own correction for the longest sound waves, which phono3py's mesh samples poorly, gives 10% of the conductivity.", "A separate calculation of its harmonic spectrum, by frozen waves, found no imaginary mode at its own wavevectors.", "The remaining notes are on the crystal's structure and ground state.", "Another structure of this formula, one from the Materials Project in space group R-3m, lies 27 meV per atom below the crystal."]}, "run_times": {"this_property": ["Drawing of randomly displaced supercells: 1 s on 4 vCPUs (AMD EPYC).", "r²SCAN single point, 100 runs: from 9 s (16 atoms, 6×6×6 k-mesh) to 42 s (32 atoms, 168 k-points) on 16 vCPUs, summing to 39 min.", "phono3py and FourPhonon, phonon Boltzmann transport with three-phonon scattering and randomly sampled four-phonon processes, after a fit of force constants to given forces (4 atoms, 3,757 three-phonon q-points): 2.0 min on 16 vCPUs (Intel Xeon).", "Together these used 11 vCPU-hours."]}}